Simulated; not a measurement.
{"formula": "Rb2PbPuTe4", "space_group": "P2/m", "property": "altermagnetism and spin splitting", "method": {"name": "r²SCAN+rVV10", "program": "dft", "known_error": "Its classing of a given order agreed with a second analysis for all 137 antiferromagnets in our tests, so it is as sure as the calculated order and structure."}, "notes": ["The values leave out spin–orbit coupling.", "The remaining notes are on the crystal's structure and ground state.", "A partly filled 5f shell has several states in r²SCAN, and a calculation can end in one that is up to 0.1 eV per atom above the lowest, with another gap and another ranking of the magnetic orders.", "The moments on plutonium are the spins alone, without the orbital moment, which opposes the spin and is usually as large or larger. The real moments on plutonium, and their order, may be quite different, or they may vanish. With five 5f electrons plutonium's real moment is about 1 μB at most, and with six it is zero, so a larger spin here doesn't mean a larger real moment.", "The ground state's two gaps alone don't show whether spin–orbit coupling has inverted the bands.", "Without spin–orbit coupling, the gap in r²SCAN+rVV10 of a compound of Pb, Bi or Po can be far wider than the real one, as it is in PbTe and Bi₂Te₃.", "r²SCAN+rVV10 can choose the wrong magnetic order, or give one to a crystal that really has none."], "structure": {"cell": {"a": 8.028, "b": 4.632, "c": 8.744, "beta": 107.52}, "sites": [["Rb", "1a", 0, 0, 0], ["Rb", "1e", 0.5, 0.5, 0], ["Pb", "1f", 0, 0.5, 0.5], ["Pu", "1g", 0.5, 0, 0.5], ["Te", "2m", 0.2531, 0, 0.7047], ["Te", "2n", 0.2798, 0.5, 0.2998]], "relaxed_in": "r²SCAN+rVV10", "starting_structure": "a calculated one from the Alexandria database"}, "values": {"is_altermagnet": false, "largest_spin_moment_within_a_sphere_μB": 4.6}, "ground_state": {"method": "r²SCAN+rVV10", "program": "dft", "energy_above_hull_meV_per_atom": 29, "magnetic_order": "antiferromagnetic"}, "notes_on_the_results": {"notes": ["In the calculated order, spins are parallel out to 4.63 Å, and opposed in all of the Pu–Pu pairs at 8.03 Å and in all at 8.74 Å. The real crystal's pattern can be another.", "It isn't an altermagnet, since a translation takes one spin's atoms to the other's, which makes the two spins' bands the same at every k-point. None of the orders that were searched is one."]}}